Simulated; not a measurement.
{"formula": "Sr2CaAsN", "space_group": "P4/mmm", "property": "refractive index and optical absorption", "method": {"name": "r²SCAN+rVV10 by independent particles, moved to HSE06's gap, without excitons, local fields, phonons or spin–orbit coupling", "program": "dft", "known_error": "In our tests on 54 crystals with direct gaps over 1.2 eV, it missed the refractive index measured below the gap by 3% on average, while Abbe numbers were about a quarter too high, and absorption near the edge was often only half the measured."}, "caution": "Some of these results are doubtful; see the notes after them.", "structure": {"cell": {"a": 5.068, "c": 4.749}, "sites": [["Sr", "2e", 0, 0.5, 0.5], ["Ca", "1a", 0, 0, 0], ["As", "1c", 0.5, 0.5, 0], ["N", "1b", 0, 0, 0.5]], "relaxed_in": "r²SCAN+rVV10", "starting_structure": "a calculated one from the Alexandria database"}, "values": {"refractive_index_at_long_wavelengths": 2.74, "electronic_permittivity": 7.52, "refractive_index_at_589_nm": 3.22, "refractive_index_at_589_nm_by_polarisation": {"across c": 3.25, "along c": 3.15}, "birefringence_at_long_wavelengths": 0.165, "birefringence_at_589_nm": 0.095, "abbe_number": null, "onset_of_direct_absorption_at_1_per_μm_eV": 1.0, "onset_above_band_gap_eV": 0.06, "onset_of_direct_absorption_at_10_per_μm_eV": 2.33, "direct_absorption_at_589_nm_per_μm": 4.4, "efficiency_of_an_ideal_solar_cell_0.5_μm_thick_by_direct_absorption_percent": 27.3}, "ground_state": {"method": "r²SCAN+rVV10", "program": "dft", "energy_above_hull_meV_per_atom": 34, "magnetic_order": "none"}, "notes_on_the_results": {"notes": ["Every transition is moved up by 0.40 eV, which makes the least direct gap 0.94 eV, as in HSE06. That is also its band gap.", "The transition across r²SCAN+rVV10's least direct gap, at Γ, is allowed: its Kane energy 2|p|²/m is 1.47 eV, as a mean over polarisations (2.2 across c and 0.00 along c). That is summed over the 2 transitions within about 0.03 eV of the lowest.", "Some polarisation reaches 1 per μm at 0.97 eV, and at 1.82 eV all of them do, a spread of 0.85 eV. By axis, it is first reached at 0.97 eV across c and 1.82 eV along c.", "Up to 8 eV, the mean ε₂, smoothed by 0.1 eV, has peaks of 11 at 4.4 eV, 10 at 5.2 eV and 3.8 at 7.1 eV.", "Light of 589 nm lies above the direct gap, so the index there is the real part of a complex one, which we haven't tested and which can change fast with the wavelength. The mean index rises by 0.3069 from 656 to 486 nm, for an Abbe number of 7.2, which doesn't count, since the crystal absorbs at or near those wavelengths.", "Sunlight (AM1.5G) offers 51.2 mA/cm² above the band gap of 0.94 eV, of which a film 500 nm thick on a mirror, with no reflection at its front, absorbs 45.2. With only the radiative loss of a perfect absorber with that gap, a film's efficiency would be 27.3%.", "The onsets share the error of HSE06's gap. In our tests on 27 semiconductors to which it gave under 1 eV, HSE06 missed the measured gap by 0.2 eV on average.", "The remaining notes are on the crystal's structure and ground state.", "At its size, the gap in r²SCAN+rVV10 is typically 20 to 40% too narrow, by our tests, and can be under half the real one."]}, "run_times": {"this_property": ["HSE06 single point (5 atoms, 128 k-points): 11 s on 16 vCPUs (AMD EPYC).", "r²SCAN+rVV10 single point with independent-particle optics (5 atoms, 250 k-points, 64 bands, k·p interpolation between the k-points): 35 s on 4 vCPUs (AMD EPYC).", "r²SCAN+rVV10 single point with independent-particle optics (5 atoms, 250 k-points, 1 k-point for the optics, 24 empty bands): 13 s on 4 vCPUs (AMD EPYC).", "Together these used 6.1 vCPU-minutes."]}}